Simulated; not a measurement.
{"formula": "Al2Ge2O7", "space_group": "C2/c", "property": "point defect", "of": {"defect": "O vacancy", "site": ["O", "4e", 0, 0.6657, 0.25]}, "method": {"name": "HSE06 supercell at one k-point, with the atoms held where r²SCAN left them after a search in PBEsol, and corrected for its size", "program": "VASP 6.6.1, with our DFT code for the band gap and the permittivities, and pydefect 0.10.1 for the correction", "known_error": "Seven anion vacancies' levels were 0.5 eV from measured ones on average."}, "notes": ["Only the nearest neighbours are listed, so longer bonds may be left out.", "The remaining notes are on the crystal's structure and ground state.", "The gap in r²SCAN is typically 20 to 30% too narrow, by our tests."], "caution": "Some of these results are doubtful; see the notes after them.", "values": {"host_band_gap_eV": 5.62, "stable_charges": [2, 0, -1], "transition_levels": [{"charges": "+2/0", "above_valence_band_eV": 2.32, "below_conduction_band_eV": 3.3}, {"charges": "0/-1", "above_valence_band_eV": 5.2, "below_conduction_band_eV": 0.42}]}, "structure": {"cell": {"a": 7.159, "b": 7.742, "c": 9.716, "beta": 110.5}, "sites": [["Al", "8f", 0.1706, 0.0769, 0.4788], ["Ge", "8f", 0.2406, 0.2518, 0.7945], ["O", "4e", 0, 0.6657, 0.25], ["O", "8f", 0.1008, 0.0831, 0.1026], ["O", "8f", 0.2111, 0.2723, 0.3714], ["O", "8f", 0.2135, 0.4314, 0.1016]], "relaxed_in": "r²SCAN", "starting_structure": "a measured one from the Crystallography Open Database"}, "ground_state": {"method": "r²SCAN", "program": "our DFT code", "energy_above_hull_meV_per_atom": 28, "magnetic_order": "none"}, "notes_on_the_results": {"notes": ["Charges from +2 to −2 were calculated, in a supercell of 88 atoms whose images lie 9.8 Å apart. There, at one mean-value k-point, away from Γ, VASP relaxed 16 defect structures with PBEsol, and then, with r²SCAN, the best at each charge that the defect held. A relaxation stops, often at its first step in the second functional, once it is predicted to gain under 4 meV more in the first or 8 meV in the second, and that gain is counted. One that runs out of steps may have up to 50 meV left. The size correction (after Kumagai and Oba) uses a static permittivity of 6.1 to 9.1 by axis. Of three sites it is on the one that is lowest at a charge of +2, by 0.62 and 0.85 eV in PBEsol. Its other charges were started only there, and on another site its levels may differ. Of the four sites that O has, only three were calculated.", "VASP then ran HSE06 on five of the defect's structures and on the perfect cell, with the atoms held. Those are the states that were stable in r²SCAN or might become so, and the hybrid hasn't tested any other charge. The valence-band top is the perfect cell's highest level, moved by r²SCAN's step from its k-point to the true top, and the gap of 5.6 eV is HSE06's by our DFT code.", "As the Fermi level rises through the gap, the defect's charge goes from +2 to 0, then −1. (+2/0) lies 2.32 eV above the valence-band top and 3.30 eV below the conduction-band bottom. It takes more than one electron at once (negative U), and there the charge +1 lies 1.43 eV higher. (0/−1) lies 5.20 eV above the valence-band top and 0.42 eV below the conduction-band bottom.", "Counting from the valence-band top, the study from r²SCAN's energies, in the same gap, has (+2/0) at 2.25 eV; (0/−1) at 5.09 eV.", "At a charge of +2, one Ge atom nearby moves 1.0 Å away from the site, and then has 4 O at 1.68 to 1.94 Å, while one other Ge atom moves 1.0 Å away from the site. At a charge of 0, its 2 nearest Ge (at first 1.74 Å away) move about 0.35 Å inwards. At a charge of −1, with one unpaired electron and 57% of the atoms' spin on two Ge, its 2 nearest Ge (at first 1.74 Å away) move about 0.2 Å inwards.", "HSE06 often makes so wide a gap too narrow, by a few tenths of an eV or, in the widest, by over 2 eV, so levels may lie further from one edge or both than is given, and one just inside the true gap may be missed."]}, "run_times": {"this_property": ["Our DFT code, r²SCAN single point (22 atoms, 45 k-points): 7 s on 4 vCPUs (AMD EPYC 9R45).", "Our DFT code, HSE06 single point with band energies (22 atoms, 30 k-points, bands at 1 k-point): 48 s on 16 vCPUs (AMD EPYC).", "Our DFT code, r²SCAN single point with band energies (22 atoms, 75 k-points, bands at 4 k-points): 14 s on 4 vCPUs (AMD EPYC).", "Our DFT code, r²SCAN DFPT Γ-point phonons, permittivity and Born charges with their ground state (22 atoms, 45 k-points, further k-points of its own for the field's response): 35 s on 16 vCPUs (AMD EPYC).", "pydefect, finite-size charge corrections, 20 runs: 2 to 3 s each on 4 vCPUs, summing to 41 s.", "Its runs, timed or not, include those on the perfect crystal, and the semilocal search for the defect's structures."]}}